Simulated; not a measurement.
{"formula": "FePSe", "space_group": "P2_1/c", "property": "Seebeck coefficient against doping and temperature", "of": {"carriers": "holes"}, "method": {"name": "Boltzmann equation at a constant relaxation time, on HSE06's bands with spin–orbit coupling, as our own script fitted them to its levels and r²SCAN's", "program": "The DFT code and BoltzTraP2 26.3.1", "known_error": "In our tests on 16 doped crystals with gaps under 1 eV in r²SCAN, it missed 66 measured coefficients by 20 μV/K in the median, and nine in ten by under 70."}, "notes": ["BoltzTraP2 interpolated the bands from 316 k-points that symmetry leaves distinct, and misses further points near the edges by about 1 meV.", "Each mass is that of one parabolic band with as many holes and the same conductivity or Seebeck coefficient. Those are of the holes alone, and count the undoped crystal's own among them.", "The values without an axis are for grains of all orientations side by side. In so low a symmetry the axes are the conductivity's principal ones, which are found anew at each doping and temperature.", "While one sign of carrier conducts, the coefficient depends on how the relaxation time changes with energy, and not on its length. The second set of values has scattering in proportion to the density of states, which in doped crystals missed measurements by more, nearly always falling short, and sometimes had the wrong sign.", "Doping only moves the Fermi level in the static crystal's bands, which is crude at 10²¹ per cm³. Phonon drag and polarons are left out, and whether the crystal can be so doped or so heated isn't calculated."], "caution": "Some of these results are doubtful; see the notes after them.", "values": {"net_doping_per_cm3": [1e+18, 1e+19, 1e+20, 1e+21], "seebeck_coefficient_microvolt_per_K": {"300 K": [595, 397, 206, 75], "600 K": [702, 506, 312, 155], "900 K": [208, 552, 386, 208]}, "seebeck_coefficient_with_scattering_by_density_of_states_microvolt_per_K": {"300 K": [540, 344, 161, 8], "600 K": [625, 429, 234, 59], "900 K": [124, 458, 292, 111]}, "seebeck_coefficient_by_axis_microvolt_per_K": {"best conducting": {"300 K": [585, 388, 197, 61], "600 K": [680, 484, 289, 128], "900 K": [96, 515, 357, 223]}, "second": {"300 K": [593, 396, 204, 73], "600 K": [707, 510, 317, 166], "900 K": [410, 578, 399, 181]}, "third": {"300 K": [648, 450, 253, 110], "600 K": [756, 561, 365, 187], "900 K": [149, 581, 421, 228]}}, "conductivity_over_relaxation_time_1e18_per_ohm_m_s": {"300 K": [0.017, 0.17, 1.7, 13], "600 K": [0.014, 0.14, 1.4, 12], "900 K": [0.034, 0.12, 1.1, 10]}, "conductivity_over_relaxation_time_by_axis_1e18_per_ohm_m_s": {"best conducting": {"300 K": [0.027, 0.27, 2.6, 17], "600 K": [0.02, 0.2, 1.9, 14], "900 K": [0.047, 0.15, 1.4, 12]}, "second": {"300 K": [0.019, 0.19, 1.8, 14], "600 K": [0.016, 0.16, 1.5, 13], "900 K": [0.033, 0.13, 1.3, 12]}, "third": {"300 K": [0.0053, 0.053, 0.58, 7.7], "600 K": [0.0069, 0.069, 0.7, 7.6], "900 K": [0.023, 0.072, 0.69, 6.9]}}, "undoped_seebeck_coefficient_microvolt_per_K": {"600 K": 41, "900 K": -20}, "undoped_seebeck_coefficient_with_scattering_by_density_of_states_microvolt_per_K": {"600 K": 18, "900 K": -80}, "undoped_seebeck_coefficient_by_axis_microvolt_per_K": {"best conducting": {"600 K": -55, "900 K": -132}, "second": {"600 K": 344, "900 K": 223}, "third": {"600 K": -141, "900 K": -89}}, "undoped_conductivity_over_relaxation_time_1e18_per_ohm_m_s": {"600 K": 0.00084, "900 K": 0.032}, "undoped_conductivity_over_relaxation_time_by_axis_1e18_per_ohm_m_s": {"best conducting": {"600 K": 0.0013, "900 K": 0.047}, "second": {"600 K": 0.00072, "900 K": 0.028}, "third": {"600 K": 0.00051, "900 K": 0.022}}, "undoped_carriers_of_each_sign_per_cm3": {"600 K": 3.1e+16, "900 K": 1.4e+18}, "fermi_level_below_the_valence_band_top_eV": {"300 K": [-0.11, -0.05, 0.01, 0.14], "600 K": [-0.29, -0.17, -0.05, 0.11], "900 K": [-0.45, -0.32, -0.14, 0.06]}, "conductivity_mass_in_electron_masses": {"300 K": [1.7, 1.7, 1.7, 2.2], "600 K": [2.0, 2.0, 2.0, 2.4], "900 K": [2.5, 2.5, 2.5, 2.8]}, "seebeck_mass_in_electron_masses": {"300 K": [2.2, 2.2, 2.2, 2.6], "600 K": [2.6, 2.6, 2.6, 3.2], "900 K": [3.1, 3.1, 3.1, 3.4]}, "highest_power_factor_over_relaxation_time_1e10_W_per_m_K2_s": {"300 K": 7.6, "600 K": 28, "900 K": 44}, "doping_at_that_power_factor_per_cm3": {"300 K": 2e+20, "600 K": 1e+21, "900 K": 1e+21}, "seebeck_coefficient_at_that_power_factor_microvolt_per_K": {"300 K": 151, "600 K": 155, "900 K": 208}, "gap_of_these_bands_eV": 0.94}, "structure": {"cell": {"a": 5.71, "b": 5.684, "c": 5.768, "beta": 112.29}, "sites": [["Fe", "4e", 0.2356, 0.0077, 0.2131], ["P", "4e", 0.3578, 0.1329, 0.6202], ["Se", "4e", 0.1619, 0.6273, 0.3163]], "relaxed_in": "r²SCAN", "starting_structure": "a calculated one from the Materials Project"}, "ground_state": {"method": "r²SCAN", "program": "dft", "energy_above_hull_meV_per_atom": 124, "magnetic_order": "none"}, "notes_on_the_results": {"notes": ["The bands are r²SCAN's, corrected by a fit to HSE06's own levels at 64 k-points. Near the edges the fit misses a point that is left out of it by about 23 meV, on average.", "The bands have a gap of 0.94 eV, against a gap of 0.29 eV in r²SCAN with spin–orbit coupling. HSE06 was made self-consistent on a thin k-mesh, which can widen a narrow gap by about 0.05 eV.", "Within 0.3 eV of their top, the valence bands have maxima at the zone-boundary point k = (0.5, 0, 0) (one valley), at the zone-boundary point k = (0, 0.5, 0.5) (one valley, 0.17 eV lower), at the zone-boundary point k = (0, 0.5, 0.5) (one valley, 0.19 eV lower), at Γ (one valley, 0.26 eV lower) and further off at other points. Here k is in the reciprocal axes of the conventional cell. Near the valence band's top the fit misses one of HSE06's own levels by 72 meV, so a valley there may be only the fit's, and the holes' masses and coefficients may be well off. Valleys with a barrier of under 15 meV between them count as one.", "The undoped crystal's own electrons and holes change the coefficient by 10 μV/K or more up to 10¹⁹ per cm³ at 900 K, and the second set's often at heavier doping and lower temperature too. Those values hang on the gap, and on giving electrons and holes the same relaxation time.", "The undoped values hang on the gap, and the coefficient above all on the assumption that electrons and holes have the same relaxation time. At 600 K they hold only for a perfect crystal, since a real one's defects can outnumber so few carriers. At 300 K the gap is too wide for the sums to give them.", "The highest power factor is sought among the dopings of 10¹⁷ to 10²¹ per cm³ that give the coefficient the carriers' own sign, and leave the Fermi level within 0.5 eV of the gap. At 600 and 900 K it is still rising at one of those limits.", "The remaining notes are on the crystal's structure and ground state.", "Another structure of this formula, one from OQMD in space group P2_1/c too but with its atoms arranged differently, lies 121 meV per atom below the crystal.", "In the search of magnetic orders, one start lost its moments as it relaxed, and ended about 121 meV per atom below the ground state that is given, in another structure. So the crystal has a lower form.", "In r²SCAN, a gap as narrow as this crystal's is often half the real one, or less."]}, "run_times": {"this_property": ["r²SCAN+SOC single point with band energies, 6 runs (12 atoms, 5×5×5 k-mesh): from 16 s (bands at 10 k-points) to 38 s (bands at 101 k-points) on 16 vCPUs (AMD EPYC), summing to 2.8 min.", "Gaussian-process model of a hybrid's correction to the bands, 5 runs: 2 s each on 4 vCPUs (AMD EPYC), summing to 10 s.", "HSE06+SOC single point with band energies, 5 runs (12 atoms, 3×3×3 k-mesh, light settings): from 74 s (bands at 12 k-points) to 85 s (bands at 9 k-points) on 16 vCPUs (AMD EPYC), summing to 6.7 min.", "BoltzTraP2, band interpolation and Boltzmann transport (12 atoms, 10 bands, 316 irreducible k-points): 6 s on 4 vCPUs (AMD EPYC).", "BoltzTraP2, band interpolation and search for valleys (12 atoms, 10 bands, 316 irreducible k-points): 3 s on 4 vCPUs (AMD EPYC).", "Together these used 2.5 vCPU-hours."]}}